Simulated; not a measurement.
{"formula": "FeCO3", "space_group": "R-3c", "property": "relaxed structure and ground state", "method": {"name": "PBE", "program": "dft", "in_general": "The crystal is relaxed with density functional theory in a plane-wave PAW code, using PBE, a GGA functional, with spin. DFT starts from a learned potential's guess (PET-MAD or PET-OMat) where that lies near the starting structure, and from the starting structure too where the guess goes far. A few collinear magnetic orders are tried wherever a moment survives, and the relaxation keeps the starting symmetry unless such an order lowers it. All this is at 0 K, for perfectly ordered crystals, without zero-point energy, spin–orbit coupling, a Hubbard U or long-range dispersion forces."}, "caution": "Some of these results are doubtful; see the notes after them.", "structure": {"cell": {"a": 4.717, "c": 15.473}, "sites": [["Fe", "6b", 0, 0, 0], ["C", "6a", 0, 0, 0.25], ["O", "18e", 0.2748, 0, 0.25]], "relaxed_in": "PBE", "starting_structure": "a measured one from the Crystallography Open Database", "before_relaxation": {"space_group": "R-3c", "cell": {"a": 4.687, "c": 15.383}, "sites": [["Fe", "6b", 0, 0, 0], ["C", "6a", 0, 0, 0.25], ["O", "18e", 0.2743, 0, 0.25]]}}, "values": {"volume_Å3_per_atom": 9.94, "density_g_per_cm3": 3.87, "formation_energy_eV_per_atom": -1.17, "band_gap_eV": 0.33, "least_direct_gap_eV": 0.33, "magnetic_order": "antiferromagnetic", "net_spin_moment_μB_per_formula_unit": 0.0, "largest_atomic_spin_moment_μB": 3.37}, "measured": ["Measured at an unlisted temperature: a = 4.687 Å and c = 15.383 Å (Elliot, Acta Crystallographica B, 2010; COD 2104746). The relaxed volume is 1.9% larger. In the measured cell, the relaxed fractional coordinates put every atom within 0.01 Å of its measured place."], "notes_on_the_results": {"notes": ["Relaxed FeCO₃: space group R-3c, 10 atoms in the primitive cell, 9.94 Å³ per atom, 3.87 g/cm³", "Neighbours: Fe has 6 O at 2.16 Å [FeO₆ octahedron]. C has 3 O at 1.30 Å. O has 1 C at 1.30 Å and 2 Fe at 2.16 Å. The shortest Fe–Fe distance is 3.75 Å.", "Formation energy: −1.170 eV per atom, from ferromagnetic bcc Fe (space group Im-3m), graphite (space group P6_3/mmc) and O₂ molecules.", "Magnetism: antiferromagnetic, with no net moment. Spins are opposed in 1/3 of the Fe–Fe pairs at 3.75 Å and in 2/3 at 4.72 Å. The spins form alternating (012) layers, 3.6 Å apart. The moments within atomic spheres, whose radii are about 0.4 of each atom's shortest bond and so grow with it, are Fe ±3.37; O ±0.04 and 0.00 μB.", "This is the lowest state found from 11 collinear starts. On the structure to which parallel spins first relaxed, rougher runs with fewer k-points give the states these energies in meV per Fe, by the share of Fe–Fe pairs that are opposed: this order (1/3 at 3.74 Å and 2/3 at 4.74 Å), −50; 2/3 at 3.74 Å and 2/3 at 4.74 Å, −40; half at 3.74 Å and 2/3 at 4.74 Å, −37; parallel, 0; all at 3.74 Å and none at 4.74 Å, +24. With each relaxed and with the full k-points, this state lies 16.3 meV per Fe below parallel spins. The list leaves out further states, from +10.8 up. In the list, the states at 0 and +24 are metals.", "Parallel spins gain 41 meV per Fe on leaving the crystal's symmetry, under which the electrons share a degenerate level's orbitals equally. That comes from filling some of those orbitals rather than others, together with the distortion, and mostly from the filling if the atoms hardly move. The comparison of the orders allows for it.", "This order strains the crystal by up to 1.2% and shifts atoms by up to 0.02 Å, which is averaged out in the structure above. Before that averaging, Fe has 6 O (2 at 2.13, 2 at 2.16 and 2 at 2.18 Å).", "The list is from before parallel spins gained 41 meV per Fe, so its differences hold much of that gain, and aren't couplings of the spins.", "Band gap (PBE): 0.33 eV, direct. That is in the zone of the magnetic cell, which is twice as large as the crystal's primitive cell and folds its bands."]}, "run_times": {"this_calculation": ["PBE single point, 16 runs: from 2 s (10 atoms, 200 k-points, light settings) to 6.0 min (20 atoms, 100 k-points, spin-polarised, light settings) on 4 vCPUs, summing to 11 min.", "PBE single point, 6 runs (spin-polarised): from 10 s to 63 s (both of those: 20 atoms, 100 k-points, light settings) on 16 vCPUs, summing to 3.4 min.", "PBE relaxation, 11 runs (spin-polarised): from 11 s (10 atoms, 432 k-points, 5 steps) to 17 min (10 atoms, 972 k-points, 12 steps) on 16 vCPUs, summing to 29 min.", "PBE relaxation, with its SCF unconverged (10 atoms, 192 k-points, spin-polarised): 69 s on 16 vCPUs (Intel Xeon).", "PBE relaxation, unconverged (10 atoms, 192 k-points, spin-polarised, 30 steps): 12 min on 16 vCPUs (Intel Xeon).", "PBE single point with band energies, 2 runs (20 atoms, 200 k-points, spin-polarised): 36 s (bands at 35 k-points) and 60 s (bands at 200 k-points) on 16 vCPUs.", "Together these used 13 vCPU-hours."]}}